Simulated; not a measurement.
{"formula": "Cu3Mo2O9", "space_group": "Pnma", "property": "effective masses", "method": {"name": "r²SCAN without spin–orbit coupling or phonons, as the bare bands' conductivity masses, averaged over each edge's carriers at 300 K", "program": "The DFT code and BoltzTraP2 26.3.1", "known_error": "We have no test on magnets or on bands as narrow as its electrons' and holes', whose masses depend strongly on the functional, and whose real carriers often hop as small polarons."}, "notes": ["A carrier's mass is the harmonic mean over directions.", "The distance to the next band is the least at one k-point, among the states within 0.1 eV of the edge.", "The moments are held in their order, which a real crystal may have lost at 300 K. Another order, even of nearly the same energy, can halve or double a heavy mass.", "Values are capped at 50 mₑ. A heavier mass is only rough, and the interpolation's noise can make it far too light.", "Coordinates of k are in the reciprocal axes of the conventional cell.", "The remaining notes are on the crystal's structure and ground state.", "A real form can lie above another if it is made at high pressure or temperature. DFT can also misrank two forms, as r²SCAN puts rutile above anatase, and hcp Co above bcc.", "r²SCAN can choose the wrong magnetic order, or give one to a crystal that really has none."], "caution": "Some of these results are doubtful; see the notes after them.", "structure": {"cell": {"a": 7.777, "b": 6.835, "c": 14.597}, "sites": [["Cu", "4a", 0, 0, 0], ["Cu", "4c", 0.1561, 0.25, 0.1344], ["Cu", "4c", 0.3023, 0.25, 0.9327], ["Mo", "4c", 0.138, 0.25, 0.3813], ["Mo", "4c", 0.2493, 0.25, 0.6582], ["O", "4c", 0.0435, 0.25, 0.6069], ["O", "4c", 0.0932, 0.25, 0.0066], ["O", "4c", 0.1761, 0.25, 0.2624], ["O", "4c", 0.2232, 0.25, 0.7748], ["O", "4c", 0.4185, 0.25, 0.0976], ["O", "8d", 0.1279, 0.5373, 0.1231], ["O", "8d", 0.2312, 0.0358, 0.4309]], "relaxed_in": "r²SCAN", "starting_structure": "a measured one from the Crystallography Open Database"}, "values": {"electron_mass_mₑ": 27, "electron_masses_by_direction_mₑ": {"along c": 16, "along a": 35, "along b": "over 50"}, "electron_density_of_states_mass_mₑ": 12, "effective_density_of_conduction_states_at_300_K_per_cm3": 9.9e+20, "conduction_bottom_at": "Γ", "distance_to_the_next_conduction_band_of_its_spin_eV": 0.0, "hole_mass_mₑ": 16, "hole_masses_by_direction_mₑ": {"along b": 6.9, "along a": 32, "along c": "over 50"}, "hole_density_of_states_mass_mₑ": 12, "effective_density_of_valence_states_at_300_K_per_cm3": 1.1e+21, "valence_top_at": "Γ", "distance_to_the_next_valence_band_of_its_spin_eV": 0.0}, "ground_state": {"method": "r²SCAN", "program": "dft", "energy_above_hull_meV_per_atom": 10, "magnetic_order": "antiferromagnetic"}, "notes_on_the_results": {"notes": ["Electrons, whose edge lies at Γ: 16.0 mₑ along c, 34.6 along a and 54 along b, with a harmonic mean of 27.3. Their density-of-states mass, with all bands and valleys, is 11.6 mₑ. At the edge's own wavevector, the next band of its spin lies 0.07 eV higher. Among the states within 0.1 eV of the edge, that vertical distance falls to zero.", "Holes, whose edge lies at Γ: 6.93 mₑ along b, 32.1 along a and 110 along c, with a harmonic mean of 16.3. Their density-of-states mass, with all bands and valleys, is 12.1 mₑ. At the edge's own wavevector, the next band of its spin lies 0.02 eV lower. Among the states within 0.1 eV of the edge, that vertical distance falls to zero.", "HSE06 puts the valence top at zone-boundary point k = (0.5, 0, 0), so the holes' masses may differ from these.", "The gap of these bands, 1.21 eV, is well under HSE06's, 3.45, but HSE06 can overstate the gaps of such compounds, so either may be the nearer.", "The remaining notes are on the crystal's structure and ground state.", "Another structure of this formula, one from the Materials Project in space group P-1, lies 7 meV per atom below the crystal.", "In its magnetic order, a distortion shifts atoms by up to 0.01 Å, which is averaged out in the structure that is given.", "Without a U, the gap in r²SCAN of a compound with moments on an open d shell can be several times too narrow."]}, "run_times": {"this_property": ["r²SCAN single point with band energies, 6 runs (56 atoms, 60 k-points, spin-polarised): from 2.9 min (bands at 28 k-points) to 12 min (bands at 160 k-points) on 16 vCPUs (AMD EPYC), summing to 46 min.", "BoltzTraP2, band interpolation and Boltzmann transport (56 atoms, 32 bands, 138 irreducible k-points): 6 s on 4 vCPUs (AMD EPYC).", "Together these used 12 vCPU-hours."]}}